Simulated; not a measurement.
{"formula": "SrAg4Sn", "space_group": "F-43m", "property": "orbital make-up of the electronic states", "method": {"name": "r²SCAN, with Löwdin's projections of the states", "program": "our DFT code", "known_error": "In our tests on 61 crystals, our DFT code and VASP agreed within 0.05 eV on a centre and 1 point on a share nine times in ten, but another choice of orbitals often changes a share by 10 to 60% of itself, and typically moves a centre by 0.1 eV, or by 0.3 for an early metal's d and 0.7 for a metal's p."}, "notes": ["Our DFT code projects the states on free atoms' orbitals, made orthogonal by Löwdin's method, and our own script averages over energy, so counts and shares are approximate.", "A shell's centre is the mean energy of the middle 80% of its filled states, over all its element's atoms, and its marks are the means around their 10% and 90% points. Its count includes its share of the bonds, so a formally empty shell has one too.", "Energies are from the valence-band top, and states are counted down to −12 eV, or −17 for Sn 5s and Sn 5p. A shell may have gaps between its marks, so its centre is a mean and needn't be a level. Weight in a distant band can pull a mark far out, and the centre too.", "The shares of the highest filled and the lowest empty state are means over any states that are degenerate with them. Those within 0.3 eV can differ, since a flatter band nearby can outweigh that state.", "The empty d shell of Sr is projected on for the shares, and not for the counts.", "The d shell of Sr is wide enough to take in part of the neighbours' states, so its weight in the filled states can be too high.", "These states are calculated without spin–orbit coupling, which would split Sn 5p.", "The remaining notes are on the crystal's structure and ground state.", "In an intermetallic compound, boride, carbide or silicide of a transition metal, the gap in r²SCAN can be too wide as well as too narrow."], "values": {"filled_shells": {"Ag 4d": {"electrons_per_atom": 9.9, "centre_eV": -4.79, "lower_mark_eV": -5.9, "upper_mark_eV": -3.7}, "Sn 5s": {"electrons_per_atom": 1.7, "centre_eV": -6.96, "lower_mark_eV": -8.1, "upper_mark_eV": -2.9}, "Sn 5p": {"electrons_per_atom": 3.5, "centre_eV": -2.03, "lower_mark_eV": -5.2, "upper_mark_eV": -0.4}}, "shares_within_0.3_eV_of_the_valence_band_top_percent": {"Sn 5p": 47, "Sr 4d": 18, "Ag 4d": 8, "Sn 5s": 1, "the rest": 26}, "shares_within_0.3_eV_of_the_conduction_band_bottom_percent": {"Sn 5p": 15, "Sr 4d": 14, "Sn 5s": 10, "Ag 4d": 5, "the rest": 56}, "shares_of_the_highest_filled_state_percent": {"Sn 5p": 37, "Sr 4d": 13, "Ag 4d": 3, "the rest": 48}, "shares_of_the_lowest_empty_state_percent": {"Sn 5p": 18, "Sr 4d": 9, "Ag 4d": 6, "the rest": 67}}, "structure": {"cell": {"a": 8.018}, "sites": [["Sr", "4a", 0, 0, 0], ["Ag", "16e", 0.6251, 0.6251, 0.6251], ["Sn", "4c", 0.25, 0.25, 0.25]], "relaxed_in": "r²SCAN", "starting_structure": "a calculated one from the Alexandria database"}, "ground_state": {"method": "r²SCAN", "program": "our DFT code", "energy_above_hull_meV_per_atom": 54, "magnetic_order": "none"}, "notes_on_the_results": {"notes": ["The rest of the states lies in shells that aren't named, such as most elements' outer s, or in no orbital, as between the atoms. At the conduction-band bottom and highest filled state it is so large that the named shells are a poor description. Most metals' empty p shells aren't projected on, so their neighbours' counts and shares take in part of that weight."]}, "run_times": {"this_property": ["Our DFT code, r²SCAN single point with density of states, 2 runs (6 atoms, 7×7×7 k-mesh, 12×12×12 k-mesh for the density of states): 24 to 25 s each on 4 vCPUs (AMD EPYC).", "Of these, the runs added for the analysis of the shells (methods run: r²SCAN) used 1.7 vCPU-minutes.", "Of these, the runs added for the analysis of the band edges (methods run: r²SCAN) used 96 vCPU-seconds.", "A calculation may also rest on runs that weren't added for it."]}}